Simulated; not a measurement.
{"formula": "Li4(O2)3", "space_group": "Cc", "property": "orbital make-up of the electronic states", "method": {"name": "r²SCAN, with Löwdin's projections of the states", "program": "our DFT code", "known_error": "In our tests on 61 crystals, our DFT code and VASP agreed within 0.05 eV on a centre and 1 point on a share nine times in ten, but another choice of orbitals often changes a share by 10 to 60% of itself, and typically moves a centre by 0.1 eV, or by 0.3 for an early metal's d and 0.7 for a metal's p."}, "notes": ["Our DFT code projects the states on free atoms' orbitals, made orthogonal by Löwdin's method, and our own script averages over energy, so counts and shares are approximate.", "A shell's centre is the mean energy of the middle 80% of its filled states, over all its element's atoms, and its marks are the means around their 10% and 90% points. Its count includes its share of the bonds, so a formally empty shell has one too.", "What a shell has below the lowest energy that is counted, as in the 2s bands of N, O and F, is left out, so its count can be short.", "Energies are from the Fermi level, and states are counted down to −12 eV. A shell may have gaps between its marks, so its centre is a mean and needn't be a level. Weight in a distant band can pull a mark far out, and the centre too.", "Densities of states are of both spins, and are converged to about 5%, except beside narrow peaks and in dips. Those at the Fermi level are averaged over about 0.1 eV, so beside a steep edge they take in its tail.", "The rest of the states lies in shells that aren't named, such as most elements' outer s, or in no orbital, as between the atoms. Most metals' empty p shells aren't projected on, so their neighbours' counts and shares take in part of that weight.", "The remaining notes are on the crystal's structure and ground state.", "r²SCAN can give a metal moments that are too large, or that the real one lacks, and can choose the wrong order."], "caution": "The crystal's structure or ground state is in some doubt; see the notes after the results.", "structure": {"cell": {"a": 8.339, "b": 10.531, "c": 5.375, "beta": 128.39}, "sites": [["Li", "4a", 0, 0.0279, 0], ["Li", "4a", 0.0409, 0.2617, 0.1737], ["Li", "4a", 0.0847, 0.4704, 0.6419], ["Li", "4a", 0.2998, 0.2453, 0.9212], ["O", "4a", 0.0451, 0.3203, 0.8355], ["O", "4a", 0.0468, 0.1847, 0.8305], ["O", "4a", 0.1916, 0.0753, 0.4739], ["O", "4a", 0.2925, 0.3232, 0.5781], ["O", "4a", 0.2926, 0.4576, 0.5721], ["O", "4a", 0.3916, 0.0773, 0.6802]], "relaxed_in": "r²SCAN", "starting_structure": "a guess, made by putting other elements into another crystal's structure, and relaxing or resizing it with learned potentials"}, "values": {"filled_shells": {"O 2p": {"electrons_per_atom": 4.4, "centre_eV": -4.09, "lower_mark_eV": -7.2, "upper_mark_eV": -0.6}}, "states_at_the_fermi_level_per_eV_per_atom": 0.3, "mean_states_per_eV_per_atom_in_ranges_from_the_fermi_level": {"−1.5 to 0 eV": 0.55, "−0.3 to 0 eV": 0.27, "0 to 0.3 eV": 0.28, "0 to 1.5 eV": 0.13}, "shares_at_the_fermi_level_percent": {"O 2p": 98, "the rest": 2}, "states_at_the_fermi_level_per_eV_per_atom_of_its_element": {"O 2p": 0.48}}, "ground_state": {"method": "r²SCAN", "program": "our DFT code", "energy_above_hull_meV_per_atom": 90, "magnetic_order": "ferromagnetic"}, "notes_on_the_results": {"notes": ["Within 1.5 eV of the Fermi level the density of states, per eV and atom and averaged over about 0.1 eV, is highest (0.94) at −0.70 eV. It stays above half of that from −1.13 to −0.38 eV. Within 1.5 eV of the Fermi level it is lowest (0.000) at the upper end of that range.", "The remaining notes are on the crystal's structure and ground state.", "The crystal's relaxation began in space group I-43d with 20 atoms in the primitive cell, and didn't keep that symmetry.", "The crystal's O₂ or O₃ groups have unpaired electrons, which r²SCAN spreads into a band. The superoxides of K, Rb and Cs are really insulators (Kováčik et al., 2012, arXiv:1206.1423), and this crystal may well be one too."]}, "run_times": {"this_property": ["Our DFT code, r²SCAN single point with density of states (40 atoms, 168 k-points, 840-point k-mesh for the density of states, spin-polarised): 6.2 min on 16 vCPUs (AMD EPYC)."]}}